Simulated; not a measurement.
{"formula": "C16H22O2", "space_group": "P-1", "property": "orbital make-up of the electronic states", "method": {"name": "r²SCAN+rVV10, with Löwdin's projections of the states", "program": "our DFT code", "known_error": "In our tests on 61 crystals, our DFT code and VASP agreed within 0.05 eV on a centre and 1 point on a share nine times in ten, but another choice of orbitals often changes a share by 10 to 60% of itself, and typically moves a centre by 0.1 eV, or by 0.3 for an early metal's d and 0.7 for a metal's p."}, "notes": ["Our DFT code projects the states on free atoms' orbitals, made orthogonal by Löwdin's method, and our own script averages over energy, so counts and shares are approximate.", "A shell's centre is the mean energy of the middle 80% of its filled states, over all its element's atoms, and its marks are the means around their 10% and 90% points. Its count includes its share of the bonds, so a formally empty shell has one too.", "Energies are from the valence-band top, and states are counted down to −12 eV. A shell may have gaps between its marks, so its centre is a mean and needn't be a level. Weight in a distant band can pull a mark far out, and the centre too.", "The shares of the highest filled and the lowest empty state are means over any states that are degenerate with them. Those within 0.3 eV can differ, since a flatter band nearby can outweigh that state.", "The rest of the states lies in shells that aren't named, such as most elements' outer s, or in no orbital, as between the atoms.", "The remaining notes are on the crystal's structure and ground state.", "In a crystal of molecules, the gap in r²SCAN+rVV10 was typically 35 to 45% narrower than by G₀W₀ in our tests."], "caution": "Some of these results are doubtful; see the notes after them.", "values": {"filled_shells": {"C 2p": {"electrons_per_atom": 2.9, "centre_eV": -4.32, "lower_mark_eV": -8.5, "upper_mark_eV": -1.0}, "H 1s": {"electrons_per_atom": 0.7, "centre_eV": -5.09, "lower_mark_eV": -10.4, "upper_mark_eV": -2.3}, "O 2p": {"electrons_per_atom": 4.8, "centre_eV": -3.96, "lower_mark_eV": -8.8, "upper_mark_eV": -0.8}}, "shares_within_0.3_eV_of_the_valence_band_top_percent": {"C 2p": 84, "H 1s": 9, "O 2p": 5, "the rest": 1}, "shares_within_0.3_eV_of_the_conduction_band_bottom_percent": {"C 2p": 79, "H 1s": 12, "O 2p": 2, "the rest": 7}, "shares_of_the_highest_filled_state_percent": {"C 2p": 84, "H 1s": 10, "O 2p": 5, "the rest": 1}, "shares_of_the_lowest_empty_state_percent": {"C 2p": 77, "H 1s": 15, "O 2p": 2, "the rest": 7}}, "structure": {"cell": {"a": 7.568, "b": 8.437, "c": 10.444, "alpha": 86.79, "beta": 85.58, "gamma": 82.63}, "sites": [["C", "2i", 0.0012, 0.2469, 0.3135], ["C", "2i", 0.0285, 0.1325, 0.4289], ["C", "2i", 0.0913, 0.9678, 0.6057], ["C", "2i", 0.1263, 0.109, 0.5376], ["C", "2i", 0.1417, 0.8607, 0.7239], ["C", "2i", 0.1515, 0.5899, 0.0971], ["C", "2i", 0.2454, 0.2243, 0.5759], ["C", "2i", 0.2649, 0.7237, 0.1336], ["C", "2i", 0.2833, 0.7338, 0.277], ["C", "2i", 0.2985, 0.2269, 0.96], ["C", "2i", 0.329, 0.7709, 0.72], ["C", "2i", 0.3258, 0.5049, 0.0395], ["C", "2i", 0.3604, 0.5791, 0.3447], ["C", "2i", 0.3977, 0.3643, 0.9805], ["C", "2i", 0.4225, 0.6307, 0.0586], ["C", "2i", 0.4768, 0.8749, 0.7282], ["H", "2i", -0.0086, 1.0001, 0.8495], ["H", "2i", 0.0515, 0.6288, 0.6675], ["H", "2i", 0.058, 0.6357, 0.0252], ["H", "2i", 0.1156, 0.2459, 0.2429], ["H", "2i", 0.0791, 0.5301, 0.1764], ["H", "2i", 0.176, 0.3464, 0.5734], ["H", "2i", 0.151, 0.7758, 0.3211], ["H", "2i", 0.1869, 0.8839, -0.0035], ["H", "2i", 0.1977, 0.2095, 0.0382], ["H", "2i", 0.2884, 0.1948, 0.6725], ["H", "2i", 0.2286, 0.2447, 0.8715], ["H", "2i", 0.2856, 0.48, 0.3296], ["H", "2i", 0.3326, 0.6801, 0.7995], ["H", "2i", 0.3649, 0.2255, 0.5101], ["H", "2i", 0.35, 0.7065, 0.6309], ["H", "2i", 0.367, 0.8281, 0.2882], ["H", "2i", 0.3892, 0.116, 0.9532], ["H", "2i", 0.357, 0.5929, 0.4482], ["H", "2i", 0.4574, 0.9428, 0.8151], ["H", "2i", 0.3939, 0.1987, 0.2694], ["H", "2i", 0.4838, 0.9594, 0.6453], ["H", "2i", 0.4989, 0.5443, 0.3101], ["O", "2i", 0.1074, 0.9322, 0.8442], ["O", "2i", 0.207, 0.8824, 0.0884]], "relaxed_in": "r²SCAN+rVV10", "starting_structure": "a measured one from the Crystallography Open Database"}, "ground_state": {"method": "r²SCAN+rVV10", "program": "our DFT code", "energy_above_hull_meV_per_atom": 155, "magnetic_order": "none"}, "notes_on_the_results": {"notes": ["What a shell has below the lowest energy that is counted, as in the 2s bands of N, O and F, is left out, so its count can be short. That limit may run through a band here, so the marks and centres of H 1s may depend on it.", "The remaining notes are on the crystal's structure and ground state.", "Its volume ends 6% smaller than in the measured structure from which it began. The calculation leaves out thermal and zero-point expansion."]}, "run_times": {"this_property": ["Our DFT code, r²SCAN+rVV10 single point with density of states (80 atoms, 36 k-points, 336-point k-mesh for the density of states): 4.7 min on 16 vCPUs (Intel Xeon)."]}}